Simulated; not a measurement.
{"formula": "Cu3SbSe4", "space_group": "I-42m", "property": "Seebeck coefficient against doping and temperature", "of": {"carriers": "electrons"}, "method": {"name": "Boltzmann equation at a constant relaxation time, on r²SCAN's bands with spin–orbit coupling", "program": "The DFT code and BoltzTraP2 26.3.1", "known_error": "In our tests on six undoped semimetals at 300 K, it had the wrong sign in four, and missed the measured coefficients by 9 to 177 μV/K. Our only test on a doped crystal whose bands overlap by over 0.1 eV in r²SCAN was Cu₃SbSe₄, which is really a semiconductor, and there it missed measured coefficients by up to 340 μV/K."}, "notes": ["BoltzTraP2 interpolated the bands from 672 k-points that symmetry leaves distinct, and misses further points near the edges by about 2 meV.", "Each mass is that of one parabolic band with as many electrons and the same conductivity or Seebeck coefficient. Those are of the electrons alone, and count the undoped crystal's own among them.", "The values without an axis are for grains of all orientations side by side.", "While one sign of carrier conducts, the coefficient depends on how the relaxation time changes with energy, and not on its length. The second set of values has scattering in proportion to the density of states, which in doped crystals missed measurements by more, nearly always falling short, and sometimes had the wrong sign. Among undoped semimetals it had the measured sign in CoSi, NbP, NbAs and TaAs, but on r²SCAN's bands not in Fe₂VAl.", "Doping only moves the Fermi level in the static crystal's bands, which is crude at 10²¹ per cm³. Phonon drag and polarons are left out, and whether the crystal can be so doped or so heated isn't calculated.", "The remaining notes are on the crystal's structure and ground state.", "r²SCAN puts Cu's and Ag's filled d levels too high, so such a compound's gap is typically 0.6 to 1.1 eV too narrow, and can close."], "caution": "Some of these results are doubtful; see the notes after them.", "values": {"net_doping_per_cm3": [1e+18, 1e+19, 1e+20, 1e+21], "seebeck_coefficient_microvolt_per_K": {"300 K": [22, 22, 21, 4], "600 K": [36, 36, 34, 6], "900 K": [44, 44, 42, 14]}, "seebeck_coefficient_with_scattering_by_density_of_states_microvolt_per_K": {"300 K": [12, 12, 11, -1], "600 K": [17, 17, 16, 5], "900 K": [20, 20, 19, 13]}, "seebeck_coefficient_by_axis_microvolt_per_K": {"a": {"300 K": [13, 13, 12, -3], "600 K": [22, 21, 19, -6], "900 K": [27, 26, 24, -1]}, "c": {"300 K": [49, 50, 51, 53], "600 K": [82, 82, 84, 75], "900 K": [101, 101, 101, 91]}}, "conductivity_over_relaxation_time_1e18_per_ohm_m_s": {"300 K": [59, 59, 57, 47], "600 K": [62, 62, 60, 52], "900 K": [67, 67, 66, 59]}, "conductivity_over_relaxation_time_by_axis_1e18_per_ohm_m_s": {"a": {"300 K": [68, 67, 66, 61], "600 K": [71, 71, 70, 67], "900 K": [77, 77, 76, 73]}, "c": {"300 K": [41, 41, 39, 19], "600 K": [43, 43, 41, 24], "900 K": [47, 47, 45, 30]}}, "undoped_seebeck_coefficient_microvolt_per_K": {"300 K": 22, "600 K": 36, "900 K": 44}, "undoped_seebeck_coefficient_with_scattering_by_density_of_states_microvolt_per_K": {"300 K": 12, "600 K": 17, "900 K": 20}, "undoped_seebeck_coefficient_by_axis_microvolt_per_K": {"a": {"300 K": 13, "600 K": 22, "900 K": 27}, "c": {"300 K": 49, "600 K": 82, "900 K": 101}}, "undoped_conductivity_over_relaxation_time_1e18_per_ohm_m_s": {"300 K": 59, "600 K": 62, "900 K": 67}, "undoped_conductivity_over_relaxation_time_by_axis_1e18_per_ohm_m_s": {"a": {"300 K": 68, "600 K": 71, "900 K": 77}, "c": {"300 K": 42, "600 K": 43, "900 K": 47}}, "undoped_carriers_of_each_sign_per_cm3": {"300 K": 6.5e+20, "600 K": 7.3e+20, "900 K": 8.6e+20}, "fermi_level_above_the_conduction_band_bottom_eV": {"300 K": [0.3, 0.3, 0.31, 0.4], "600 K": [0.31, 0.31, 0.32, 0.41], "900 K": [0.31, 0.31, 0.32, 0.4]}, "conductivity_mass_in_electron_masses": {"300 K": [0.68, 0.68, 0.7, 0.88], "600 K": [0.74, 0.74, 0.75, 0.91], "900 K": [0.83, 0.83, 0.84, 0.98]}, "seebeck_mass_in_electron_masses": {"300 K": [0.69, 0.69, 0.69, 0.85], "600 K": [0.78, 0.78, 0.79, 0.96], "900 K": [0.86, 0.86, 0.87, 0.96]}, "overlap_of_these_bands_eV": 0.52}, "structure": {"cell": {"a": 5.664, "c": 11.286}, "sites": [["Cu", "2a", 0, 0, 0], ["Cu", "4d", 0, 0.5, 0.25], ["Sb", "2b", 0, 0, 0.5], ["Se", "8i", 0.2343, 0.2343, 0.1337]], "relaxed_in": "r²SCAN", "starting_structure": "a measured one from the Crystallography Open Database"}, "ground_state": {"method": "r²SCAN", "program": "dft", "energy_above_hull_meV_per_atom": 0, "magnetic_order": "none"}, "notes_on_the_results": {"notes": ["The undoped crystal's own electrons and holes change the coefficient by 10 μV/K or more up to 10²¹ per cm³ at 300 K, up to 10²¹ at 600 K and up to 10²¹ at 900 K, and the second set's often at heavier doping and lower temperature too. Those values, of which some even have their sign reversed, hang on the overlap, and on giving electrons and holes the same relaxation time. r²SCAN can close a real gap. HSE06 gives these bands no gap.", "The bands have an overlap of 0.52 eV, against an overlap of 0.48 eV without spin–orbit coupling. A narrow gap or an overlap can change much with the method, and these results with it.", "Within 0.3 eV of their bottom, the conduction bands have minima at a point near k = (0.54, 0.46, 0.08) (4 valleys, with one spin). Here k is in the reciprocal axes of the conventional cell. Valleys with a barrier of under 15 meV between them count as one. Where the coupling parts the spins, a valley that is named for a point may lie beside it.", "If the real crystal has a gap, even HSE06 may leave it too narrow or closed, since the structure was relaxed without one, which can move the bonds that set it.", "The undoped values hang on the overlap, and the coefficient above all on the assumption that electrons and holes have the same relaxation time.", "No doping that was calculated gives the coefficient the carriers' own sign, so they have no power factor.", "The remaining notes are on the crystal's structure and ground state.", "Learned potentials relaxed some other structures of this formula and put them higher, and DFT didn't calculate them, so one may still be lower."]}, "run_times": {"this_property": ["r²SCAN+SOC single point with band energies, 4 runs (8 atoms, 288 k-points): from 48 s (bands at 27 k-points) to 2.3 min (bands at 262 k-points) on 16 vCPUs (AMD EPYC), summing to 7.2 min.", "BoltzTraP2, band interpolation and Boltzmann transport (8 atoms, 14 bands, 672 irreducible k-points): 26 s on 4 vCPUs (AMD EPYC).", "BoltzTraP2, band interpolation and search for valleys (8 atoms, 14 bands, 672 irreducible k-points): 21 s on 4 vCPUs (AMD EPYC).", "Together these used 2.0 vCPU-hours."]}}